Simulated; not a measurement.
{"material": "ZrIr₂ on AlAs(110)", "family": "metallic compounds on III–V and II–VI semiconductors", "design": {"semiconductor": "AlAs", "face": "(110)", "contact": "ZrIr2"}, "name": "ZrIr₂ on AlAs(110)", "semiconductor": "AlAs", "semiconductor_face": "(110)", "contact": "ZrIr2", "contact_structure": "relaxed from COD 1522490", "contact_space_group": "Fd-3m", "spin": "none, so any magnetic order is left out", "terminating_element": null, "segregated_element": null, "method": "Periodic cells of alternating semiconductor and contact, each with two interfaces and its own orientation of the contact, which takes the strain. The learned potential PET-MAD chose each cell's endings and arrangement. Our DFT code then relaxed all but the semiconductor's middle in r²SCAN (PAW, 480 eV). A barrier joins r²SCAN's Fermi level to the bulk's HSE06 band edges through the electrostatic potential in that middle, with spin–orbit coupling in the valence edge. It and the interface energy are means of the cell's two interfaces. The interface energy is against the bulk semiconductor and the strained contact, whose strain energy is the learned potential's, at the chemical potentials given, which are in the middle of any range that is left free, and against the pure element for any added atoms. That with no reservoir has each cell at the potentials that favour it least, of those that the two crystals allow. A relaxation has settled once its forces are under 0.12 eV/Å and the next step promises under 0.03 eV, or once they are under 0.35 eV/Å and two steps have gained under 0.03 eV.", "check_against_measurements": {"summary": "This method failed its comparison with measurements on such contacts. Against 47 published barriers of cleanly laid contacts on III–V crystals, nearly all pure metals and two on an antimony-covered face, it was 0.30 eV off (root mean square), and 0.19 eV too low on average. The difference between two contacts on one crystal was 0.22 eV off, which is worse than the 0.17 eV of predicting none, though the difference between two semiconductors under one metal did beat that. These compounds, the ordered alloys and interface energies are unchecked. So these values are this method's, and aren't known to be a real contact's.", "properties": {}}, "notes": ["with one cell, the barrier is that of the arrangement found, and another search could give a different one", "arsenic's chemical potential is against its layers as r²SCAN relaxed them, which lie much further apart than in grey arsenic", "every interface is clean and at 0 K; the search lets the outer 3 to 4 Å of each crystal mix, which for a reactive metal can take up most or all of the contact, as that may be only 11 Å thick", "the search is short and can miss the lowest arrangement, and the barriers have no image lowering or band bending", "the k-mesh is shifted to leave out the zone's centre, so states at a band's very edge aren't sampled; a negative barrier means that the Fermi level lies in the band, and its size is rough", "VASP supplied the band edges' small steps from the k-mesh to the true extrema, and the spin–orbit shift"], "electron_barrier_eV": 0.51, "hole_barrier_eV": 1.48, "hse06_band_gap_eV": 1.99, "interface_energy_J_per_m2": 0.69, "interface_energy_with_no_reservoir_J_per_m2": 0.82, "values_are": "means over the cells", "cells_without_a_result": 0, "barrier_standard_error_eV": 0.14, "barrier_standard_error_is": "from the 0.14 eV by which such a contact's cells usually scatter", "chemical_potentials_against_the_elements_eV": {"Al": -0.63, "As": -0.63, "Zr": -1.12, "Ir": -0.56}, "cells": [{"contact_face": "(110)", "contact_strains_percent": [-5.9, -5.9], "area_angstrom2": 68.4, "formula": "Al39As39Ir36Zr19", "electron_barrier_eV": 0.51, "hole_barrier_eV": 1.48, "interface_energy_J_per_m2": 0.69, "rough_electron_barriers_at_the_semiconductors_upper_and_lower_faces_from_the_field_in_its_middle_eV": [0.44, 0.58], "k_mesh": [4, 4, 1], "largest_force_eV_per_angstrom": 0.105, "relaxation_settled": true, "thickest_mixed_layer_angstrom": 0.1, "contact_atoms": 55, "contact_atoms_over_3.6_angstrom_from_the_semiconductors": 31, "structure_from_the_learned_potential": {"lattice_angstrom": [[4.014, 5.676, 0.0], [-8.028, 5.676, 0.0], [2.142, -1.716, 38.49]], "species": ["Ir", "Ir", "Ir", "Ir", "Zr", "Ir", "Zr", "Zr", "Zr", "Ir", "Ir", "Ir", "Ir", "Ir", "Ir", "Ir", "Al", "Al", "Zr", "Al", "As", "As", "As", "As", "As", "As", "Al", "Al", "Al", "Al", "Al", "Al", "As", "As", "As", "Al", "As", "Al", "As", "Al", "As", "Al", "As", "Al", "As", "Al", "As", "Al", "As", "Al", "As", "Al", "As", "Al", "As", "Al", "As", "Al", "As", "Al", "As", "Al", "As", "Al", "As", "Al", "As", "Al", "As", "Al", "As", "Al", "As", "Al", "As", "Al", "As", "As", "As", "As", "Al", "Al", "Al", "Al", "Al", "Al", "As", "As", "As", "As", "As", "As", "Al", "Al", "Al", "Zr", "Zr", "Ir", "Ir", "Ir", "Ir", "Ir", "Ir", "Ir", "Zr", "Zr", "Zr", "Zr", "Ir", "Ir", "Ir", "Ir", "Ir", "Ir", "Ir", "Zr", "Zr", "Zr", "Zr", "Ir", "Ir", "Ir", "Ir", "Ir", "Ir", "Ir", "Ir", "Zr", "Zr", "Zr", "Zr", "Ir", "Ir"], "cartesian_positions_angstrom": [[1.549, 5.778, -16.435], [-2.452, 8.438, -16.387], [-5.977, 7.04, -16.385], [-1.938, 4.532, -16.325], [-3.736, 10.559, -15.322], [1.803, 3.574, -15.222], [0.318, 7.881, -15.167], [-0.63, 2.292, -15.184], [-4.55, 5.14, -14.838], [-2.032, 6.596, -14.618], [-0.014, 5.102, -14.35], [-4.361, 7.754, -14.338], [2.375, 5.863, -13.71], [-6.866, 6.745, -13.652], [-2.308, 4.016, -13.568], [-2.133, 9.1, -13.514], [-5.775, 8.808, -12.557], [-3.188, 6.666, -12.474], [-0.152, 7.161, -12.343], [-1.215, 2.138, -12.287], [-3.786, 10.549, -12.262], [-4.262, 4.187, -12.025], [0.072, 4.292, -12.016], [-5.909, 7.341, -10.18], [-2.042, 6.974, -10.128], [1.977, 7.104, -10.017], [-7.887, 5.851, -9.988], [-4.171, 5.628, -9.962], [0.003, 5.58, -9.894], [-2.052, 8.481, -8.067], [-5.939, 8.507, -8.038], [-2.033, 2.838, -8.01], [-3.973, 9.984, -8.069], [-4.059, 4.205, -8.009], [0.022, 4.172, -7.96], [-4.014, 5.676, -6.021], [-2.007, 7.095, -6.021], [-8.028, 5.676, -6.021], [-6.021, 7.095, -6.021], [0.0, 5.676, -6.021], [-2.007, 1.419, -6.021], [-2.007, 8.514, -4.014], [-4.014, 4.257, -4.014], [-6.021, 8.514, -4.014], [-4.014, 9.934, -4.014], [-2.007, 2.838, -4.014], [0.0, 4.257, -4.014], [-4.014, 5.676, -2.007], [-2.007, 7.095, -2.007], [0.0, 0.0, -2.007], [-6.021, 7.095, -2.007], [0.0, 5.676, -2.007], [-2.007, 1.419, -2.007], [-2.007, 8.514, 0.0], [-4.014, 4.257, 0.0], [-6.021, 8.514, 0.0], [-4.014, 9.934, 0.0], [-2.007, 2.838, 0.0], [0.0, 4.257, 0.0], [-4.014, 5.676, 2.007], [-2.007, 7.095, 2.007], [-8.028, 5.676, 2.007], [-6.021, 7.095, 2.007], [0.0, 5.676, 2.007], [-2.007, 1.419, 2.007], [-2.007, 8.514, 4.014], [-4.014, 4.257, 4.014], [2.007, 2.838, 4.014], [-4.014, 9.934, 4.014], [-2.007, 2.838, 4.014], [0.0, 4.257, 4.014], [-4.014, 5.676, 6.021], [-2.007, 7.095, 6.021], [-8.028, 5.676, 6.021], [-6.021, 7.095, 6.021], [0.0, 5.676, 6.021], [-2.007, 1.419, 6.021], [-4.036, 9.934, 7.983], [-4.026, 4.225, 8.007], [0.018, 4.235, 8.058], [-2.014, 2.854, 8.02], [-2.026, 8.503, 8.035], [-6.016, 8.495, 8.038], [3.99, 5.842, 9.847], [-3.948, 5.668, 9.959], [-0.035, 5.684, 10.019], [-1.992, 7.11, 10.049], [-5.971, 7.051, 10.081], [1.959, 7.207, 10.177], [-4.009, 9.56, 11.282], [-4.136, 4.236, 11.963], [-0.342, 4.702, 12.275], [-5.659, 8.144, 12.402], [-2.207, 7.78, 12.472], [-2.119, 2.912, 12.42], [2.256, 5.668, 12.543], [-6.406, 5.489, 12.709], [-3.914, 6.25, 13.682], [0.341, 2.773, 13.735], [-3.933, 9.2, 13.836], [-0.429, 6.6, 13.83], [-4.087, 3.551, 14.374], [-0.059, 0.342, 14.699], [-2.102, 1.848, 14.657], [-1.653, 4.557, 15.098], [-5.629, 7.464, 15.351], [1.407, 4.76, 15.307], [-2.418, 7.624, 15.502], [-6.044, 4.716, 15.504], [-3.83, 5.224, 16.536], [-0.176, 2.363, 16.546], [-4.266, 9.832, 16.545], [0.078, 7.253, 16.546], [-0.079, 4.799, 17.491], [-4.147, 7.533, 17.679], [-6.594, 6.2, 17.998], [-2.525, 3.42, 18.015], [-1.572, 9.017, 18.095], [2.435, 6.132, 17.944], [1.856, 3.286, 18.157], [-1.984, 6.3, 18.162], [0.216, 6.723, 19.333], [-3.971, 9.655, 19.297], [-0.302, 2.82, 19.36], [-4.149, 5.523, 19.351], [-4.155, 3.237, 20.515], [-0.068, 0.582, 20.524], [1.484, 4.789, 20.652], [-2.594, 7.573, 20.622], [-5.636, 7.565, 20.644], [-1.604, 4.716, 20.78], [-2.079, 1.98, 21.193], [-6.104, 4.779, 20.991]]}, "structure_relaxed_in_r2scan": {"lattice_angstrom": [[4.014, 5.676, 0.0], [-8.028, 5.676, 0.0], [2.192, -1.711, 38.539]], "species": ["Ir", "Ir", "Ir", "Ir", "Zr", "Ir", "Zr", "Zr", "Zr", "Ir", "Ir", "Ir", "Ir", "Ir", "Ir", "Ir", "Al", "Al", "Zr", "Al", "As", "As", "As", "As", "As", "As", "Al", "Al", "Al", "Al", "Al", "Al", "As", "As", "As", "Al", "As", "Al", "As", "Al", "As", "Al", "As", "Al", "As", "Al", "As", "Al", "As", "Al", "As", "Al", "As", "Al", "As", "Al", "As", "Al", "As", "Al", "As", "Al", "As", "Al", "As", "Al", "As", "Al", "As", "Al", "As", "Al", "As", "Al", "As", "Al", "As", "As", "As", "As", "Al", "Al", "Al", "Al", "Al", "Al", "As", "As", "As", "As", "As", "As", "Al", "Al", "Al", "Zr", "Zr", "Ir", "Ir", "Ir", "Ir", "Ir", "Ir", "Ir", "Zr", "Zr", "Zr", "Zr", "Ir", "Ir", "Ir", "Ir", "Ir", "Ir", "Ir", "Zr", "Zr", "Zr", "Zr", "Ir", "Ir", "Ir", "Ir", "Ir", "Ir", "Ir", "Ir", "Zr", "Zr", "Zr", "Zr", "Ir", "Ir"], "cartesian_positions_angstrom": [[1.502, 5.768, -16.465], [-2.514, 8.457, -16.372], [-6.012, 7.08, -16.379], [-1.926, 4.494, -16.357], [-3.754, 10.583, -15.307], [1.816, 3.602, -15.165], [0.271, 7.887, -15.18], [-0.65, 2.27, -15.199], [-4.605, 5.136, -14.816], [-2.069, 6.542, -14.696], [-0.05, 5.104, -14.319], [-4.366, 7.749, -14.311], [2.344, 5.924, -13.714], [-6.909, 6.811, -13.602], [-2.373, 4.012, -13.593], [-2.12, 9.048, -13.482], [-5.756, 8.841, -12.514], [-3.151, 6.624, -12.502], [-0.108, 7.186, -12.366], [-1.193, 2.18, -12.28], [-3.809, 10.505, -12.261], [-4.275, 4.191, -11.987], [0.077, 4.28, -11.969], [-5.914, 7.325, -10.159], [-2.024, 6.978, -10.114], [1.979, 7.086, -10.034], [-7.883, 5.832, -10.014], [-4.15, 5.638, -9.954], [-0.011, 5.574, -9.868], [-2.041, 8.478, -8.081], [-5.934, 8.516, -8.045], [-2.027, 2.825, -8.038], [-3.964, 9.99, -8.059], [-4.044, 4.208, -7.994], [0.025, 4.166, -7.935], [-4.014, 5.676, -6.021], [-2.007, 7.095, -6.021], [-8.028, 5.676, -6.021], [-6.021, 7.095, -6.021], [0.0, 5.676, -6.021], [-2.007, 1.419, -6.021], [-2.007, 8.514, -4.014], [-4.014, 4.257, -4.014], [-6.021, 8.514, -4.014], [-4.014, 9.934, -4.014], [-2.007, 2.838, -4.014], [0.0, 4.257, -4.014], [-4.014, 5.676, -2.007], [-2.007, 7.095, -2.007], [0.0, 0.0, -2.007], [-6.021, 7.095, -2.007], [0.0, 5.676, -2.007], [-2.007, 1.419, -2.007], [-2.007, 8.514, 0.0], [-4.014, 4.257, 0.0], [-6.021, 8.514, 0.0], [-4.014, 9.934, 0.0], [-2.007, 2.838, 0.0], [0.0, 4.257, 0.0], [-4.014, 5.676, 2.007], [-2.007, 7.095, 2.007], [-8.028, 5.676, 2.007], [-6.021, 7.095, 2.007], [0.0, 5.676, 2.007], [-2.007, 1.419, 2.007], [-2.007, 8.514, 4.014], [-4.014, 4.257, 4.014], [2.007, 2.838, 4.014], [-4.014, 9.934, 4.014], [-2.007, 2.838, 4.014], [0.0, 4.257, 4.014], [-4.014, 5.676, 6.021], [-2.007, 7.095, 6.021], [-8.028, 5.676, 6.021], [-6.021, 7.095, 6.021], [0.0, 5.676, 6.021], [-2.007, 1.419, 6.021], [-4.038, 9.929, 7.968], [-4.036, 4.238, 8.011], [0.005, 4.237, 8.042], [-2.03, 2.857, 8.025], [-2.023, 8.5, 8.05], [-6.028, 8.497, 8.045], [3.958, 5.836, 9.824], [-3.995, 5.671, 9.998], [-0.053, 5.685, 10.014], [-2.026, 7.098, 10.048], [-6.016, 7.062, 10.058], [1.94, 7.205, 10.154], [-4.0, 9.596, 11.298], [-4.195, 4.159, 11.936], [-0.34, 4.666, 12.259], [-5.624, 8.126, 12.36], [-2.195, 7.803, 12.474], [-2.126, 2.947, 12.351], [2.213, 5.663, 12.562], [-6.398, 5.502, 12.742], [-3.898, 6.28, 13.642], [0.378, 2.778, 13.731], [-3.971, 9.208, 13.869], [-0.429, 6.595, 13.803], [-4.095, 3.553, 14.399], [-0.07, 0.344, 14.722], [-2.079, 1.854, 14.538], [-1.646, 4.573, 15.132], [-5.597, 7.453, 15.338], [1.43, 4.752, 15.348], [-2.408, 7.614, 15.507], [-6.031, 4.746, 15.49], [-3.856, 5.158, 16.637], [-0.173, 2.336, 16.562], [-4.205, 9.828, 16.587], [0.14, 7.282, 16.529], [-0.071, 4.803, 17.474], [-4.149, 7.516, 17.675], [-6.562, 6.207, 18.015], [-2.516, 3.4, 18.098], [-1.552, 9.018, 18.145], [2.482, 6.128, 17.964], [1.868, 3.309, 18.179], [-1.959, 6.303, 18.172], [0.229, 6.736, 19.351], [-3.94, 9.627, 19.326], [-0.275, 2.834, 19.392], [-4.094, 5.547, 19.411], [-4.084, 3.258, 20.552], [-0.043, 0.57, 20.498], [1.505, 4.799, 20.666], [-2.564, 7.588, 20.668], [-5.595, 7.573, 20.679], [-1.578, 4.721, 20.857], [-2.041, 1.959, 21.243], [-6.076, 4.776, 21.025]]}}], "notes_on_the_results": {"notes": ["the search could add or remove atoms at the chemical potentials given, as if from a reservoir, and the interface energy includes what that gained; had the two crystals been their only source, with pure elements left over, the same cells would give 0.82 J/m², or less if those elements reacted in turn"]}, "run_times": ["structure search with the learned potential PET-MAD (133 atoms): 1,005 s on 16 vCPUs (AMD EPYC).", "r²SCAN relaxation in our DFT code (133 atoms): 241 s on 16 vCPUs (AMD EPYC).", "r²SCAN single point in our DFT code (133 atoms): 913 s on 16 vCPUs (Intel Xeon)."]}